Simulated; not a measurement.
{"formula": "LiY2AgTe4", "space_group": "P2/m", "property": "refractive index and optical absorption", "method": {"name": "r²SCAN+rVV10 by independent particles, moved to HSE06's gap, without excitons, local fields, phonons or spin–orbit coupling", "program": "dft", "known_error": "In our tests on 54 crystals with direct gaps over 1.2 eV, it missed the refractive index measured below the gap by 3% on average, while Abbe numbers were about a quarter too high, and absorption near the edge was often only half the measured."}, "notes": ["If p, d or f levels of Te form a band edge, spin–orbit coupling mixes them, which can brighten a weak or forbidden transition, though not one that parity forbids, and can shrink the spread between polarisations.", "The onsets share the error of HSE06's gap. In our tests on 80 compounds of Cu or Ag, HSE06 missed the measured gap by 0.35 eV on average, and was usually too narrow.", "Coordinates of k are in the reciprocal axes of the conventional cell.", "The remaining notes are on the crystal's structure and ground state.", "r²SCAN+rVV10 puts Cu's and Ag's filled d levels too high, so such a compound's gap is typically 0.6 to 1.1 eV too narrow, and can close.", "With spin–orbit coupling a gap in r²SCAN+rVV10 is usually too narrow, so it needn't be nearer the real one than the gap without."], "caution": "Some of these results are doubtful; see the notes after them.", "values": {"refractive_index_at_long_wavelengths": 2.91, "electronic_permittivity": 8.46, "refractive_index_at_589_nm": 3.41, "refractive_index_at_589_nm_by_polarisation": {"perpendicular to the bc plane": 3.24, "along b": 3.49, "along c": 3.49}, "birefringence_at_long_wavelengths": 0.102, "birefringence_at_589_nm": 0.251, "abbe_number": null, "onset_of_direct_absorption_at_1_per_μm_eV": 2.36, "onset_above_band_gap_eV": 0.8, "onset_of_direct_absorption_at_10_per_μm_eV": 2.57, "direct_absorption_at_589_nm_per_μm": 0.42, "efficiency_of_an_ideal_solar_cell_0.5_μm_thick_by_direct_absorption_percent": 12.5}, "structure": {"cell": {"a": 7.449, "b": 4.347, "c": 7.527, "beta": 109.89}, "sites": [["Li", "1a", 0, 0, 0], ["Ag", "1f", 0, 0.5, 0.5], ["Y", "1e", 0.5, 0.5, 0], ["Y", "1g", 0.5, 0, 0.5], ["Te", "2m", 0.245, 0, 0.7485], ["Te", "2n", 0.2458, 0.5, 0.2468]], "relaxed_in": "r²SCAN+rVV10", "starting_structure": "a calculated one from the Alexandria database"}, "ground_state": {"method": "r²SCAN+rVV10", "program": "dft", "energy_above_hull_meV_per_atom": 33, "magnetic_order": "none"}, "notes_on_the_results": {"notes": ["Every transition is moved up by 0.34 eV, which makes the least direct gap 1.74 eV, as in HSE06. The band gap in HSE06 is 1.55 eV, and without phonons nothing is absorbed between the two.", "The transition across r²SCAN+rVV10's least direct gap, at a point near k = (0.05, 0, −0.1), is weak: its Kane energy 2|p|²/m is 0.02 eV, as a mean over polarisations. The first transition at that point whose mean Kane energy is 1 eV or more lies 0.99 eV higher.", "Direct absorption that is under 1 per μm, but can still matter in a thick piece, begins at the least direct gap of 1.74 eV.", "Some polarisation reaches 1 per μm at 2.25 eV, and at 2.44 eV all of them do, a spread of 0.19 eV. The first polarisation lies along b and the last at 32° from c, 90° apart.", "Up to 9 eV, the mean ε₂, smoothed by 0.1 eV, has peaks of 10 at 2.8 eV and 12 at 4.8 eV.", "Light of 589 nm lies above the direct gap, so the index there is the real part of a complex one, which we haven't tested and which can change fast with the wavelength. The mean index rises by 0.9875 from 656 to 486 nm, for an Abbe number of 2.4, which doesn't count, since the crystal absorbs at or near those wavelengths.", "Sunlight (AM1.5G) offers 27.2 mA/cm² above the band gap of 1.55 eV, of which a film 500 nm thick on a mirror, with no reflection at its front, absorbs 11.0 by direct transitions. With only the radiative loss of a perfect absorber with that gap, a film's efficiency would be 12.5%.", "Spin–orbit coupling, which is left out, narrows the least direct gap by 0.29 eV, and may move the onsets by as much. The absorption at 589 nm could then be much stronger."]}, "run_times": {"this_property": ["HSE06 single point with band energies (8 atoms, 72 k-points, bands at 7 k-points): 23 s on 16 vCPUs (Intel Xeon).", "r²SCAN+rVV10 single point with independent-particle optics (8 atoms, 80 k-points, 106 bands, k·p interpolation between the k-points): 88 s on 4 vCPUs (Intel Xeon).", "r²SCAN+rVV10 single point with independent-particle optics (8 atoms, 80 k-points, 1 k-point for the optics, 24 empty bands): 24 s on 4 vCPUs (Intel Xeon).", "Together these used 14 vCPU-minutes."]}}